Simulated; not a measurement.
{"formula": "NaGdCu6O8", "space_group": "Pm-3", "property": "magnetic ground state among collinear orders", "method": {"name": "r²SCAN", "program": "dft", "known_error": "On compounds whose moments are Gd's in our tests, it told rightly whether a magnet has a net moment or is an antiferromagnet in 74 of 88, and gave a net moment to 14 of the 68 antiferromagnets. Its competing phases and elements may have used any of our builds. Put on one zero, their energies agreed within 0.13 meV per atom in nine of ten, but about one magnetic run in fifty ended in another state."}, "notes": ["The moments are spins alone, and a site's is that within a sphere whose radius is about 0.4 of its atom's shortest bond.", "r²SCAN binds monovalent Cu in oxides too weakly against divalent Cu and the metal, by about 0.1 eV for each Cu atom in our test against measurement. So it makes Cu₂O unstable against CuO and Cu, though the real one is stable."], "caution": "Some of these results are doubtful; see the notes after them.", "structure": {"cell": {"a": 5.543}, "sites": [["Na", "1a", 0, 0, 0], ["Gd", "1b", 0.5, 0.5, 0.5], ["Cu", "6f", 0.2423, 0, 0.5], ["O", "8i", 0.2527, 0.2527, 0.2527]], "relaxed_in": "r²SCAN", "starting_structure": "a calculated one, made by putting other elements into a structure from the Materials Project or the Crystallography Open Database and relaxing it with the learned potential PET-OMat"}, "values": {"magnetic_order": "antiferromagnetic", "kind_of_order_is_decided_in_this_method": true, "net_moment_μB_per_formula_unit": 0.0, "site_moments_μB": {"Gd": [6.87, -6.87], "Cu": [0.52, -0.52], "O": [0.07, -0.07]}, "list_of_orders": [{"order": "the ground state's order (spins opposed in 2/3 of the Cu–Cu pairs at 2.68 Å, 2/3 at 2.86 Å and half of the Cu–Gd pairs at 4.96 Å)", "energy_meV_per_magnetic_atom": -51}, {"order": "spins opposed in all of the Cu–Cu pairs at 2.68 Å, none at 2.86 Å and half of the Cu–Gd pairs at 4.96 Å", "energy_meV_per_magnetic_atom": -40}, {"order": "spins opposed in none of the Cu–Cu pairs at 2.68 Å, all at 2.86 Å and half of the Cu–Gd pairs at 4.96 Å", "energy_meV_per_magnetic_atom": -38}, {"order": "Cu opposed to Gd (spins opposed in none of the Cu–Cu pairs at 2.68 Å, none at 2.86 Å and all of the Cu–Gd pairs at 4.96 Å) (0.3 μB on Cu)", "energy_meV_per_magnetic_atom": -10.1}, {"order": "parallel spins (0.3 μB on Cu)", "energy_meV_per_magnetic_atom": 0}]}, "ground_state": {"method": "r²SCAN", "program": "dft", "energy_above_hull_meV_per_atom": 17}, "notes_on_the_results": {"notes": ["By their coarse meshes of k-points, the list's energies can be several meV off.", "Cu spins are opposed in 2/3 of the Cu–Cu pairs at 2.69 Å and in 2/3 at 2.86 Å. Gd spins are opposed in 2/3 of the Gd–Gd pairs at 5.54 Å and in 2/3 at 7.84 Å.", "This is the lowest state found from 17 collinear starts. The list's distances and energies, per Gd or Cu atom, are from rougher runs with fewer k-points, on the structure relaxed from parallel spins. With the two compared states relaxed and with the full k-points, this state lies 46 meV per Gd or Cu atom below parallel spins. The list leaves out further states, from −36 up.", "In its magnetic order, a distortion shifts atoms by up to 0.02 Å, which is averaged out in the structure that is given. Before that averaging, 5/6 of Cu has 4 O (2 at 1.96 and 2 at 1.97 Å) and 1/6 has 4 O (2 at 1.94 and 2 at 1.98 Å).", "Without a U, the gap in r²SCAN of a compound with moments on an open d shell can be several times too narrow."]}}